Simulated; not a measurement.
{"film": "amorphous La₂Si₂O₇", "guest": "W", "charge": "0", "method": "Plane-wave PAW DFT in our DFT code, at Γ, in fixed periodic cells with one added atom of the guest. Many starts were proposed by a learned potential, and r²SCAN found every structure here, with a cutoff of 330 eV, coarse grids and a held total spin. Energies are single points at those structures, with a free spin and the program's search for lower electronic states, in r²SCAN, r²SCAN+rVV10 and PBEsol at 570 eV, and in HSE06 and DD-PBE0 at 510 eV. (The cutoffs are smooth, and the program's warnings quote their upper ends, 10% higher.) Another method may prefer another site, spin or path than r²SCAN's. DD-PBE0 is PBE0 with 1/ε∞ of exact exchange, here 0.31. A full shell with a wide gap was tested for a magnetic state only in r²SCAN. There is no spin–orbit coupling, and no thermal or zero-point term. A cell's highest filled and lowest empty Kohn–Sham levels are given where they lie at the guest, shifted for its images, which can put them outside the gap.", "cells": "The film is modelled by 6 periodic cells, with no surface, which were chosen from 8 for a low energy, a wide gap and few dangling bonds. First the learned potential PET-MAD-S 1.6 quenched them from the melt at a median rate of about 70 K/ps, with springs to keep hot anions from pairing. r²SCAN, in an earlier build of our DFT code, then aged each by keeping whichever of over 100 local disturbances lowered it, and r²SCAN+rVV10 relaxed it to zero stress. This record uses 2 of them.", "check_against_measurements": "This film and charge haven't been checked. In the method's main check, which it missed, singly charged ions' barriers in SiO₂ and As₂Se₃ were about a quarter too low. Six looser comparisons were from 56% too low to 31% too high, and four disputed or doubtful measurements were missed by factors of 2 to 9.", "known_errors": "Cells' barriers scatter by a median 21% of their mean. A missed chain leaves a barrier too high, and a missed site too low. Searched twice as hard from another seed, 11 barriers under 2.8 eV moved by a mean of 7% (37% at worst). Higher ones are usually too high: 11 moved by a mean of 12% (39% at worst), mostly downwards. The RPA, at r²SCAN's structures, differed from 113 full shells' barriers by a mean of 4%, and VASP's r²SCAN from 14 barriers by 1%. In cells four times as large, 9 barriers at charge +1 moved by a mean of 1.4%, and 3 other saddles weren't found again. Real films have rarer and deeper traps, and other defects, than a few small cells do.", "film_alone": {"atoms_in_a_cell": {"La": 20, "O": 70, "Si": 20}, "density_g_per_cm3": 4.71, "r²SCAN_permittivity_at_Γ_as_a_median_of_three_cells": {"static": 13.55, "optical": 3.24}, "gap_at_Γ_eV": {"r²SCAN": 4.78, "r²SCAN+rVV10": 4.72, "PBEsol": 4.19, "HSE06": 6.01, "DD-PBE0": 7.32}}, "definitions": "A cell's barrier is the highest top on the lowest chain of hops found that takes the guest from its lowest site to a site at least 10 Å away, and counts from the lowest site. The search, in r²SCAN, pulled the guest from the low sites in many directions, ran elastic bands between some of them, converged the saddles that mattered, and relaxed to both sides of each. The other methods were run only at the first site and r²SCAN's one or two highest tops, so they can miss their own highest. It's that atom's own barrier, with no field and no other defect. The charge is the whole cell's, and the barrier has no correction for its images. The film's strain energy is that of its atoms as they stand, with the guest taken away, over the untouched film. Its lasting change compares the last site with the first, each emptied and relaxed. Two of the film's atoms count as bonded up to 0.33 Å over their covalent radii's sum, unless both are Si, Ge, B or P and they share two or more N, O or C neighbours. A bond is listed as broken or made only if their distance also changes by over 0.5 Å, and a metal's contacts with metals, Si or Ge aren't listed.", "this_charge's_mean_energy_over_the_stablest_at_mid-gap_eV": {"r²SCAN": 3.32, "HSE06": 3.84}, "methods_spread_percent_of_r²SCAN's": 10, "methods_agree_on_the_cells'_order": true, "by_cell": {"cell 1": {"search": "9 paths that a learned potential proposed, 393 pulls (37 of them drawing together atoms of the film that had lost a bond) and 19 bands met 249 sites and 41 converged saddles, in 23,390 force calls, of which the last 7,955 gained little or nothing.", "r²SCAN": {"lowest_site": {"film's_bonds_changed": {"broken": {"La–O": 18, "Si–O": 2}, "made": {"La–O": 16, "Si–O": 1}}, "neighbours_Å": "O 2.05, O 2.07, O 2.22, O 2.23, Si 2.48", "guest's_Bader_charge_e": 1.11, "cell's_moment_μB": 2.0, "guest's_Hirshfeld_moment_μB": 1.42, "highest_filled_level": {"over_the_film's_valence_edge_eV": 3.01, "share_on_the_guest": 0.49}, "lowest_empty_level": {"over_the_film's_valence_edge_eV": 4.17, "share_on_the_guest": 0.45}, "film's_strain_energy_eV": 6.5, "atoms_within_3.6_Å_of_the_guest_xyz": "O -1.17 -1.67 -0.22; O 1.51 0.62 1.27; O -0.21 2.21 -0.13; O -1.88 0.58 -1.06; Si 1.46 -0.57 -1.91; Si -1.40 2.14 -1.23; O -1.16 0.47 2.67; La 1.10 -1.42 2.75; Si -0.73 -3.22 -0.09; O 2.71 0.51 -1.83; La -1.53 -1.22 -2.71; O 0.69 -0.47 -3.43; Si 1.89 1.73 2.45"}, "highest_top": {"distance_from_the_lowest_site_Å": 5.1, "film's_bonds_changed_since_then": {"broken": {"La–O": 21, "Si–O": 1}, "made": {"La–O": 23, "Si–O": 2}}, "neighbours_Å": "O 1.93, O 1.96, O 2.49, La 2.82, La 2.87", "guest's_Bader_charge_e": 0.61, "cell's_moment_μB": 2.0, "guest's_Hirshfeld_moment_μB": 1.37, "highest_filled_level": {"over_the_film's_valence_edge_eV": 3.46, "share_on_the_guest": 0.53}, "lowest_empty_level": {"over_the_film's_valence_edge_eV": 4.59, "share_on_the_guest": 0.46}, "film's_strain_energy_eV": 4.22, "atoms_within_3.6_Å_of_the_guest_xyz": "O 1.48 -1.05 0.66; O -1.38 0.43 -1.32; O 1.71 1.79 0.28; La -1.74 0.32 2.20; La 0.91 1.36 -2.35; Si -2.02 1.89 -1.01; O -0.75 2.85 -0.66; Si 2.98 -1.28 0.12"}, "hops": [{"top_eV": 2.54, "neighbours_at_the_top_Å": "O 2.15, O 2.17, O 2.26, O 2.27, Si 2.43, La 3.02", "next_site_eV": 1.15, "neighbours_there_Å": "O 1.85, O 2.11, O 2.29, Si 2.44", "guest_moves_Å": 0.8, "film's_largest_move_Å": 2.0, "lesser_sites_passed": 4}, {"top_eV": 3.76, "neighbours_at_the_top_Å": "O 2.01, O 2.04, La 2.89", "next_site_eV": 2.11, "neighbours_there_Å": "O 2.08, O 2.13, O 2.15, O 2.50, La 2.90, La 3.73", "guest_moves_Å": 3.3, "film's_largest_move_Å": 1.3, "lesser_sites_passed": 3}, {"neighbours_at_the_top_Å": "O 1.93, O 1.96, O 2.49, La 2.82, La 2.87", "next_site_eV": 2.57, "neighbours_there_Å": "O 1.93, O 2.00, O 2.16, O 2.30, Si 2.46", "guest_moves_Å": 3.1, "film's_largest_move_Å": 2.0, "lesser_sites_passed": 3}, {"top_eV": 4.17, "neighbours_at_the_top_Å": "O 1.92, O 2.11, O 2.12, O 2.26, Si 2.42, La 2.84", "next_site_eV": 1.15, "neighbours_there_Å": "O 1.92, O 2.14, O 2.15, O 2.31, Si 2.47", "guest_moves_Å": 1.3, "film's_largest_move_Å": 3.2, "lesser_sites_passed": 1}, {"top_eV": 3.42, "neighbours_at_the_top_Å": "O 1.88, O 2.09, Si 2.42, O 2.66, La 2.90", "next_site_eV": 2.47, "neighbours_there_Å": "O 1.91, O 2.16, O 2.25, O 2.29, Si 2.43, La 3.02", "guest_moves_Å": 2.2, "film's_largest_move_Å": 1.5}, {"top_eV": 3.74, "top_is": "the highest point of a pull or a band, as no saddle converged", "neighbours_at_the_top_Å": "O 1.85, O 1.98, O 2.10, O 2.35", "next_site_eV": 2.35, "neighbours_there_Å": "O 1.86, O 1.98, O 2.08, O 2.15", "guest_moves_Å": 2.5, "film's_largest_move_Å": 1.7, "lesser_sites_passed": 1}], "film's_bonds_changed_at_the_end": {"broken": {"La–O": 28, "Si–O": 2}, "made": {"La–O": 32, "Si–O": 2}}, "lasting_change_in_the_film_eV": 1.59}}, "cell 2": {"search": "4 paths that a learned potential proposed, 556 pulls (80 of them drawing together atoms of the film that had lost a bond) and 30 bands met 379 sites and 44 converged saddles, in 32,614 force calls, of which the last 7,290 gained little or nothing.", "r²SCAN": {"lowest_site": {"film's_bonds_changed": {"broken": {"La–O": 6, "Si–O": 2}, "made": {"La–O": 6}}, "neighbours_Å": "O 1.72, O 2.12, O 2.14, Si 2.42, Si 2.49, O 2.50", "guest's_Bader_charge_e": 1.44, "cell's_moment_μB": 0, "highest_filled_level": {"over_the_film's_valence_edge_eV": 2.08, "share_on_the_guest": 0.58}, "lowest_empty_level": {"over_the_film's_valence_edge_eV": 3.99, "share_on_the_guest": 0.48}, "film's_strain_energy_eV": 11.5, "atoms_within_3.6_Å_of_the_guest_xyz": "O -1.25 -0.15 -1.18; O 1.51 -0.51 1.41; O -1.06 0.30 1.84; Si 1.50 -0.27 -1.88; Si 0.14 2.39 -0.70; O -0.78 -2.13 1.05; Si -1.75 -1.20 1.99; O 0.07 3.25 0.73; O 0.55 -0.41 -3.29; La 1.41 -3.06 0.06; Si 3.07 0.07 1.56; O -1.15 2.82 -1.66; O 2.31 -1.74 -1.99; O 2.68 0.78 -2.27"}, "highest_top": {"distance_from_the_lowest_site_Å": 6.7, "film's_bonds_changed_since_then": {"broken": {"La–O": 11, "Si–O": 1}, "made": {"La–O": 13, "Si–O": 2}}, "neighbours_Å": "O 1.78, O 2.05, O 2.15, O 2.35, Si 2.49, O 2.63, O 2.78", "guest's_Bader_charge_e": 1.48, "cell's_moment_μB": 0.0, "guest's_Hirshfeld_moment_μB": 0.03, "highest_filled_level": {"over_the_film's_valence_edge_eV": 2.44, "share_on_the_guest": 0.6}, "lowest_empty_level": {"over_the_film's_valence_edge_eV": 3.79, "share_on_the_guest": 0.51}, "film's_strain_energy_eV": 11.27, "atoms_within_3.6_Å_of_the_guest_xyz": "O 0.86 -0.31 -1.53; O -1.83 -0.01 0.92; O 0.59 0.34 2.04; O -1.50 -1.14 -1.41; Si 0.78 -1.59 1.76; O -0.99 2.33 -0.72; O 2.47 1.14 0.55; La 1.49 2.32 -1.35; Si 1.96 1.31 2.07; O -0.19 -2.94 1.49; La -2.90 0.78 -1.37; O 2.36 -1.91 1.55; Si -3.10 -0.97 1.43"}, "hops": [{"top_eV": 3.59, "neighbours_at_the_top_Å": "O 2.05, O 2.08, O 2.17, O 2.19, La 2.82", "next_site_eV": 1.84, "neighbours_there_Å": "O 1.81, O 1.89, Si 2.56, O 2.77, La 3.04, La 3.29", "guest_moves_Å": 4.3, "film's_largest_move_Å": 3.2, "lesser_sites_passed": 9}, {"top_eV": 3.82, "top_is": "the highest point of a pull or a band, as no saddle converged", "neighbours_at_the_top_Å": "O 1.78, O 2.05, O 2.15, O 2.35, Si 2.49, O 2.63, O 2.78", "next_site_eV": 1.2, "neighbours_there_Å": "O 1.76, O 1.85, O 2.09, O 2.29, Si 2.50", "guest_moves_Å": 2.1, "film's_largest_move_Å": 2.2, "lesser_sites_passed": 1}, {"top_eV": 2.68, "neighbours_at_the_top_Å": "O 1.80, O 1.88, O 2.06, Si 2.63", "next_site_eV": 0.25, "neighbours_there_Å": "O 1.77, O 2.22, O 2.26, O 2.30, Si 2.63, La 3.08", "guest_moves_Å": 0.6, "film's_largest_move_Å": 3.2, "lesser_sites_passed": 2}, {"top_eV": 2.6, "top_is": "the highest point of a pull or a band, as no saddle converged", "neighbours_at_the_top_Å": "O 1.90, O 2.09, O 2.32, O 2.32, O 2.44, Si 2.66, La 2.80", "next_site_eV": 1.01, "neighbours_there_Å": "O 1.87, O 2.11, O 2.13, O 2.30, Si 2.35", "guest_moves_Å": 1.3, "film's_largest_move_Å": 0.8, "lesser_sites_passed": 1}, {"top_eV": 2.97, "neighbours_at_the_top_Å": "O 1.73, O 2.25, O 2.29, La 2.88, La 3.06", "next_site_eV": 1.15, "neighbours_there_Å": "O 1.82, O 1.94, La 2.87, La 3.13", "guest_moves_Å": 1.5, "film's_largest_move_Å": 1.2, "lesser_sites_passed": 1}, {"top_eV": 3.75, "top_is": "the highest point of a pull or a band, as no saddle converged", "neighbours_at_the_top_Å": "O 1.97, O 2.23, O 2.31, O 2.37, O 2.59", "next_site_eV": 2.35, "neighbours_there_Å": "O 2.03, O 2.12, O 2.15, O 2.46, Si 2.52", "guest_moves_Å": 4.6, "film's_largest_move_Å": 1.6, "lesser_sites_passed": 7}], "film's_bonds_changed_at_the_end": {"broken": {"La–O": 9}, "made": {"La–O": 5, "Si–O": 2}}, "lasting_change_in_the_film_eV": 0.39}}}, "doubts": ["Some of these results are doubtful; see the notes after them."], "notes_on_the_results": {"doubts": ["In cell 1 the guest leaves the film damaged, so a lower way probably exists, which may be a collective one.", "The highest top in cell 2 is the highest point of a pull or a band, as no saddle converged, so it's rough.", "In cell 2 the guest leaves the film damaged, so a lower way probably exists, which may be a collective one."]}, "run_times": ["further relaxations at one charge, in r²SCAN at the searches' cutoff, in our DFT code, 2 runs (111 atoms): 154 to 232 s each on one H100.", "a stretch of the search for hops, in r²SCAN at the searches' cutoff, in our DFT code, 5 runs (111 atoms): 638 to 4,242 s each on one H100.", "searches for saddles and their ends with a learned potential, and not DFT, 4 runs (111 atoms): 960 to 1,195 s each on one shared H100.", "saddles from proposed paths, in r²SCAN at the searches' cutoff, in our DFT code, 2 runs (111 atoms): 207 to 875 s each on one H100.", "bands that could complete a lower chain, in r²SCAN at the searches' cutoff, in our DFT code (111 atoms): 172 s on one H100.", "single points in r²SCAN, with the search for lower states, in our DFT code, 8 runs (110 to 111 atoms): 170 to 3,110 s each on 8 vCPUs (AMD EPYC 9755).", "single points in r²SCAN, then r²SCAN+rVV10, then PBEsol, with the search for lower states, in our DFT code, 6 runs (111 atoms): 397 to 1,210 s each on 8 vCPUs (AMD EPYC 9755).", "single points in HSE06, then DD-PBE0, with the search for lower states, in our DFT code, 6 runs (111 atoms): 47 to 98 s each on one H100.", "relaxations of the film with the guest taken out, in r²SCAN at the searches' cutoff, in our DFT code, 2 runs (110 atoms): 760 to 873 s each on 4 vCPUs (AMD EPYC 9755)."]}